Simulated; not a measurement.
{"formula": "Pd3Zn2Al", "space_group": "P-3m1", "property": "plasma frequency and Fermi velocity", "method": {"name": "r²SCAN", "program": "The DFT code and BoltzTraP2 26.3.1", "known_error": "In our tests on 28 metals, its plasma frequencies missed the measured ones by 13% in the median and were mostly too high, most of all in the magnets Fe and FeSn, at 1.7 and 2.6 times the measured."}, "notes": ["BoltzTraP2 interpolated the bands from 606 irreducible k-points. The sums over the Fermi surface are at 300 K, without spin–orbit coupling. The plasma frequency is Drude's, unscreened. All electrons are taken to have one mean free path λ, which isn't calculated. Correlations that make electrons heavier are left out."], "structure": {"cell": {"a": 4.293, "c": 5.266}, "sites": [["Pd", "1a", 0, 0, 0], ["Pd", "2d", "1/3", "2/3", 0.3412], ["Zn", "2d", "1/3", "2/3", 0.8397], ["Al", "1b", 0, 0, 0.5]], "relaxed_in": "r²SCAN", "starting_structure": "a calculated one from the Alexandria database"}, "values": {"plasma_frequency_eV": 7.64, "rms_fermi_velocity_1e5_m_per_s": 9.4, "resistivity_times_mean_free_path_1e-16_ohm_m2": 8.19, "lowest_plasma_frequency_eV": 7.44, "highest_plasma_frequency_eV": 7.73, "resistivity_times_mean_free_path_along_best_axis_1e-16_ohm_m2": 7.99, "resistivity_times_mean_free_path_along_worst_axis_1e-16_ohm_m2": 8.64}, "ground_state": {"method": "r²SCAN", "program": "dft", "energy_above_hull_meV_per_atom": 13, "magnetic_order": "none"}, "notes_on_the_results": {"notes": ["The plasma frequency is 7.73 eV in the ab plane and 7.44 along c, with a root mean square of 7.64. On their own k-mesh, these sums have 0.35 states per eV and atom at the Fermi level.", "The resistivity times λ is 7.99 × 10⁻¹⁶ Ω m² in the ab plane and 8.64 along c, with a harmonic mean of 8.19."]}, "run_times": {"this_property": ["r²SCAN single point with band energies, 4 runs (6 atoms, 486 k-points): from 11 s (bands at 101 k-points) to 15 s (bands at 320 k-points) on 4 vCPUs (AMD EPYC), summing to 53 s.", "r²SCAN single point with band energies (6 atoms, 486 k-points, bands at 606 k-points): 10 s on 16 vCPUs (AMD EPYC).", "BoltzTraP2, band interpolation and Boltzmann transport, 3 runs (6 atoms, 4 bands): from 9 s (238 irreducible k-points) to 10 s (101 irreducible k-points) on 4 vCPUs (AMD EPYC), summing to 28 s.", "Together these used 8.1 vCPU-minutes."]}}